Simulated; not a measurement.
{"formula": "TlInGeCl6", "space_group": "P312", "property": "relaxed structure and formation energy", "method": {"name": "r²SCAN+rVV10", "program": "our DFT code"}, "notes": ["A learned potential took the relaxation's first steps, and DFT finished it. No distortion of lower symmetry was looked for, except any that an order of spins or orbitals brings, so the crystal may be unstable against one.", "The values with spin–orbit coupling rest on a further run, with no atom moved. All the others leave it out. In our tests on six compounds, our DFT code and VASP differed by 0.01 eV per atom on average in the coupling's effect on the formation energy.", "The hull is built from a list of measured and predicted phases of these elements, in the same method. Most of those were relaxed by a learned potential and then loosely by DFT, which in a few left the potential's cell as it was.", "Without spin–orbit coupling, which lowers free atoms of Tl, Pb, Bi and Po, the cohesive energy is too high.", "The formation energy is relative to hcp Tl, fcc In, diamond Ge and Cl₂ molecules.", "Our list of phases has no other structure of this formula, so none was compared.", "Without spin–orbit coupling, the gap in r²SCAN+rVV10 of a halide of Tl or Pb is typically about 10% too narrow.", "With spin–orbit coupling a gap in r²SCAN+rVV10 is usually too narrow, so it needn't be nearer the real one than the gap without."], "values": {"formation_energy_eV_per_atom": -1.208, "energy_above_hull_meV_per_atom": 52, "cohesive_energy_eV_per_atom": 3.09, "band_gap_eV": 2.95, "gap_is_direct": false, "least_direct_gap_eV": 3.31, "density_g_per_cm3": 3.76, "volume_Å3_per_atom": 29.68, "magnetic_order": "none", "formation_energy_with_spin_orbit_eV_per_atom": -1.186, "band_gap_with_spin_orbit_eV": 2.82, "least_direct_gap_with_spin_orbit_eV": 3.19, "dimensions_of_bonding": 3, "is_polar": false, "nearest_neighbours_Å": {"In–Cl": 2.53, "Ge–Cl": 2.67, "Tl–Cl": 3.15}, "neighbours": {"Tl": "6 Cl at 3.15 Å [TlCl₆ octahedron, angles 88 to 95°]", "In": "6 Cl at 2.53 Å [InCl₆ octahedron, angles 85 to 97°]", "Ge": "6 Cl at 2.67 Å [GeCl₆ octahedron, angles 80 to 97°]", "Cl": "1 In at 2.53 Å, 1 Ge at 2.67 Å (In–Cl–Ge 97°) and 1 Tl at 3.15 Å"}, "shortest_distances_of_other_pairs_Å": {"In–Ge": 3.9}, "lowest_mixture_of_other_formulas": [{"formula": "TlGeCl3", "space_group": "P2_1/m", "share_of_atoms": 0.556, "formation_energy_eV_per_atom": -1.101, "structure_is_from": "Alexandria"}, {"formula": "InCl3", "space_group": "C2/m", "share_of_atoms": 0.444, "formation_energy_eV_per_atom": -1.461, "structure_is_by_analogy": true}], "energy_above_that_mixture_meV_per_atom": 52}, "structure": {"cell": {"a": 6.761, "c": 6.748}, "sites": [["Tl", "1a", 0, 0, 0], ["In", "1d", "1/3", "2/3", 0.5], ["Ge", "1f", "2/3", "1/3", 0.5], ["Cl", "6l", 0.0154, 0.3793, 0.2806]], "relaxed_in": "r²SCAN+rVV10", "before_relaxation": {"source": "a calculated one from the Alexandria database", "space_group": "P312", "cell": {"a": 6.861, "c": 7.067}, "sites": [["Tl", "1a", 0, 0, 0], ["In", "1d", "1/3", "2/3", 0.5], ["Ge", "1f", "2/3", "1/3", 0.5], ["Cl", "6l", 0.0152, 0.3772, 0.2902]]}}, "notes_on_the_results": {"notes": ["Through its 6 Cl, Tl shares corners with 6 In and 6 Ge. Through its 6 Cl, In shares edges with 3 Ge, and corners with 6 Tl. Through its 6 Cl, Ge shares edges with 3 In, and corners with 6 Tl.", "No moments survive from a start with parallel spins.", "The band gap is indirect, from Γ to a point near k = (0.33, 0.33, 0.31). The least direct gap lies at a point near k = (0, 0, 0.17). Here k is in the reciprocal axes of the conventional cell."], "on_the_method": {"known_error": "On compounds with a large volume per atom in our tests, it missed measured formation enthalpies by 0.06 eV per atom and volumes by 1.7% on average. Its competing phases and elements may have used any of our builds. Put on one zero, their energies agreed within 0.13 meV per atom in nine of ten, but about one magnetic run in fifty ended in another state."}}, "run_times": {"relaxation_and_ground_state": ["The learned potential PET-MAD, first guess at the structure, which DFT may not use (9 atoms): 11 s on 4 vCPUs (Intel Xeon).", "Our DFT code, r²SCAN+rVV10 single point, 2 runs (9 atoms): 9 s (3×3×3 k-mesh) and 21 s (4×4×4 k-mesh, spin-polarised) on 4 vCPUs (Intel Xeon).", "Our DFT code, r²SCAN+rVV10 relaxation (9 atoms, 4×4×4 k-mesh, 7 steps): 28 s on 4 vCPUs (Intel Xeon).", "Our DFT code, r²SCAN+rVV10 relaxation (9 atoms, 150 k-points, 2 steps): 13 s on 16 vCPUs (Intel Xeon).", "Our DFT code, r²SCAN+rVV10 single point with band energies, 2 runs (9 atoms, 4×4×4 k-mesh): 21 s (bands at 35 k-points) and 25 s (bands at 16 k-points) on 4 vCPUs (Intel Xeon).", "Our DFT code, r²SCAN+rVV10+SOC single point with band energies, 2 runs (9 atoms, 3×3×3 k-mesh): 5 s (bands at 12 k-points) and 6 s (with a search for the band edges over many further k-points) on 16 vCPUs (AMD EPYC).", "Together these used 14 vCPU-minutes."]}}